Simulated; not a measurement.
{"material": "amorphous GaInO₃ on SiGe₃", "family": "amorphous insulators on silicon, germanium and other cubic channels", "design": {"channel": "SiGe3", "host": "Ga", "guest": "In", "share": 0.5, "nitrogen": 0}, "what": "one periodic stack of amorphous GaInO₃ and SiGe₃(001), with two interfaces", "formula": "Ga29In29Ge64O103Si24", "method": "A stack is periodic, with two abrupt interfaces on SiGe₃(001), and has no native oxide, interlayer, hydrogen or fixed charge. The insulator has just enough extra anions to take the electrons of the faces' cut bonds. The channel is an unstrained, ordered cell of eight atoms, and not a random alloy. The insulator was melted and quenched between the faces by the learned potential PET-MAD, with every mass set to 25 u, under restraints that keep the channel whole, its back bonds free of anions, the anions apart and the film unpolarised. Then r²SCAN relaxed it for up to about eight steps at one k-point, with the channel's inner planes held, and lined up the two sides by the potentials at their atoms. The insulator's edges are medians over 6 cells of the glass alone, which PET-MAD quenched and r²SCAN relaxed. They are from PBE0 with 1/ε∞ of exact exchange, in one snapshot of PET-MAD's zero-point and 300 K vibrations. The channel's edges are HSE06's at r²SCAN's lattice, with the valence edge raised as spin–orbit coupling raises r²SCAN's. The code is our DFT code, but for the channel's lattice and spin–orbit shift and the glass's ε∞, which are VASP's.", "check_against_measurements": {"summary": "This method failed its check, against internal photoemission from one group on 12 channels and photoemission from seven groups on silicon. Between channels, a change in the insulator's conduction edge over the channel's valence edge was 0.68 eV off (root mean square), where 0.5 was allowed and predicting no change gives 0.70. A change of insulator was 0.69 eV off for electrons, against 0.64, and 0.87 for holes, against 0.92. Without silica, both were about twice as far off as predicting no change. Against internal photoemission, the conduction edges of insulators other than silica lay 0.5 eV too low on silicon, on average, and 0.5 eV too high on germanium. Barriers for holes were 0.7 eV too high on average, and Al₂O₃'s and HfO₂'s on silicon 0.9 to 2.3 eV too high. Nine of the alloy channels weren't compared, SiGe among them. The channel's gap, which the barrier for electrons subtracts, is unchecked, as are the density, the permittivity and the bonds.", "properties": {}}, "caveats": ["The potential feels no long-range field, and it sets where the ions near the interface end up, and so the interface's dipole. Melting eight pairs again in r²SCAN moved their mean barriers by up to 0.7 eV, and the standard errors leave that out.", "A stack has a gap if r²SCAN gives it over 0.3 eV at its one k-point. The others are averaged in, and the mean is unsound if they are the majority.", "By our own rule, a cell is partly crystallised if its cations' strongest Bragg peak is over half a perfect crystal's. Glassy ones have 0.15 to 0.4 of it, and some lie between.", "The hybrid's gaps of these glasses can miss those of real films by about 2 eV either way. Silica's is 9.9 eV against a measured 8.9 (Afanas'ev and Stesmans, 2000)."], "this_stack": {"electron_barrier_ev": null, "hole_barrier_ev": null, "r2scan_gap_at_one_k_point_ev": 0.204}, "mean_of_all_stacks": {"electron_barrier_ev": null, "hole_barrier_ev": null, "percent_with_a_gap": 10.0}, "partly_crystallised": false, "strongest_bragg_peak_of_the_cations": 0.186, "mean_atom_of_the_channel_faces": {"bonds_to_insulator_anions": 2.312, "bonds_to_insulator_cations": 0.0, "bonds_along_the_face": 0.0, "share_with_under_four_bonds": 0.0}, "largest_force_left_ev_angstrom": 0.108, "quench_ps": 14.1, "structure_from_learned_potential": {"lattice_angstrom": [[11.229, 0.0, 0.0], [0.0, 11.229, 0.0], [0.0, 0.0, 32.773]], "sites_fractional": [["Ge", 0.9837, 0.9975, 0.4409], ["Ge", 0.2792, 0.2581, 0.4212], ["Ge", 0.9874, 0.4567, 0.4305], ["Ge", 0.2469, 0.7523, 0.4184], ["Ge", 0.4846, 0.9344, 0.4412], ["Ge", 0.7564, 0.2628, 0.4231], ["Ge", 0.5183, 0.4986, 0.4421], ["Ge", 0.7891, 0.759, 0.4318], ["Ge", 0.3933, 0.1027, 0.3856], ["Ge", 0.3843, 0.6095, 0.3869], ["Ge", 0.8782, 0.1201, 0.3854], ["Ge", 0.886, 0.6161, 0.3865], ["Si", 0.1322, 0.3706, 0.3835], ["Si", 0.1178, 0.8899, 0.3841], ["Si", 0.6197, 0.3847, 0.3854], ["Si", 0.6336, 0.8621, 0.3895], ["Si", 0.2494, 0.0015, 0.3426], ["Si", 0.2498, 0.5008, 0.3432], ["Si", 0.7461, 0.9964, 0.3454], ["Si", 0.7493, 0.5005, 0.3441], ["Ge", 0.0016, 0.2482, 0.3429], ["Ge", 0.0039, 0.7525, 0.3434], ["Ge", 0.5017, 0.2505, 0.3438], ["Ge", 0.5022, 0.7468, 0.3449], ["Ge", 0.1264, 0.1236, 0.2998], ["Ge", 0.3736, 0.3764, 0.2998], ["Ge", 0.1264, 0.6236, 0.2998], ["Ge", 0.3736, 0.8764, 0.2998], ["Ge", 0.6264, 0.1236, 0.2998], ["Ge", 0.8736, 0.3764, 0.2998], ["Ge", 0.6264, 0.6236, 0.2998], ["Ge", 0.8736, 0.8764, 0.2998], ["Ge", 0.0014, 0.9986, 0.256], ["Ge", 0.2486, 0.2514, 0.256], ["Ge", 0.0014, 0.4986, 0.256], ["Ge", 0.2486, 0.7514, 0.256], ["Ge", 0.5014, 0.9986, 0.256], ["Ge", 0.7486, 0.2514, 0.256], ["Ge", 0.5014, 0.4986, 0.256], ["Ge", 0.7486, 0.7514, 0.256], ["Ge", 0.3736, 0.1236, 0.2132], ["Ge", 0.3736, 0.6236, 0.2132], ["Ge", 0.8736, 0.1236, 0.2132], ["Ge", 0.8736, 0.6236, 0.2132], ["Si", 0.1264, 0.3764, 0.2132], ["Si", 0.1264, 0.8764, 0.2132], ["Si", 0.6264, 0.3764, 0.2132], ["Si", 0.6264, 0.8764, 0.2132], ["Si", 0.2486, 0.9986, 0.1713], ["Si", 0.2486, 0.4986, 0.1713], ["Si", 0.7486, 0.9986, 0.1713], ["Si", 0.7486, 0.4986, 0.1713], ["Ge", 0.0014, 0.2514, 0.1713], ["Ge", 0.0014, 0.7514, 0.1713], ["Ge", 0.5014, 0.2514, 0.1713], ["Ge", 0.5014, 0.7514, 0.1713], ["Ge", 0.1264, 0.1236, 0.1285], ["Ge", 0.3736, 0.3764, 0.1285], ["Ge", 0.1264, 0.6236, 0.1285], ["Ge", 0.3736, 0.8764, 0.1285], ["Ge", 0.6264, 0.1236, 0.1285], ["Ge", 0.8736, 0.3764, 0.1285], ["Ge", 0.6264, 0.6236, 0.1285], ["Ge", 0.8736, 0.8764, 0.1285], ["Ge", 0.0054, 0.9969, 0.0845], ["Ge", 0.2573, 0.2476, 0.0819], ["Ge", 0.0075, 0.4944, 0.085], ["Ge", 0.2548, 0.7447, 0.0845], ["Ge", 0.5067, 0.0, 0.0827], ["Ge", 0.7564, 0.2445, 0.0852], ["Ge", 0.5025, 0.4984, 0.0837], ["Ge", 0.75, 0.7553, 0.0816], ["Ge", 0.388, 0.1248, 0.0369], ["Ge", 0.3705, 0.6117, 0.0386], ["Ge", 0.8625, 0.1004, 0.0407], ["Ge", 0.8805, 0.6208, 0.0438], ["Si", 0.1397, 0.3803, 0.0399], ["Si", 0.138, 0.8757, 0.0436], ["Si", 0.6416, 0.383, 0.0451], ["Si", 0.6369, 0.891, 0.0356], ["Si", 0.2786, 0.9716, 0.0001], ["Si", 0.2288, 0.5189, 0.9904], ["Si", 0.6695, 0.0192, 0.9748], ["Si", 0.7859, 0.4756, 0.0023], ["Ge", 0.9874, 0.2576, 0.0088], ["Ge", 0.0256, 0.7308, 0.0041], ["Ge", 0.5456, 0.2492, 0.9992], ["Ge", 0.4844, 0.7676, 0.0034], ["O", 0.7561, 0.9513, 0.7077], ["O", 0.9522, 0.1038, 0.4848], ["O", 0.3695, 0.867, 0.9843], ["O", 0.8633, 0.8977, 0.4436], ["O", 0.0464, 0.3755, 0.5639], ["In", 0.9161, 0.4619, 0.827], ["O", 0.8218, 0.633, 0.6867], ["O", 0.9592, 0.7748, 0.9592], ["Ga", 0.8187, 0.731, 0.5314], ["O", 0.258, 0.1738, 0.6965], ["O", 0.8758, 0.4194, 0.6372], ["O", 0.2127, 0.605, 0.5522], ["O", 0.3619, 0.4639, 0.7752], ["In", 0.7204, 0.5831, 0.7426], ["Ga", 0.0093, 0.5424, 0.7439], ["In", 0.4884, 0.8904, 0.9107], ["O", 0.2878, 0.3889, 0.5275], ["Ga", 0.7428, 0.9639, 0.5805], ["O", 0.8772, 0.5731, 0.7754], ["In", 0.8091, 0.8191, 0.6644], ["O", 0.4549, 0.6625, 0.588], ["O", 0.0541, 0.4468, 0.484], ["In", 0.4977, 0.2172, 0.8982], ["O", 0.8591, 0.0882, 0.865], ["In", 0.8654, 0.1582, 0.9265], ["O", 0.7138, 0.1002, 0.7903], ["Ga", 0.9945, 0.8589, 0.8213], ["O", 0.3639, 0.6956, 0.712], ["O", 0.1174, 0.6423, 0.7183], ["O", 0.6795, 0.1558, 0.9918], ["O", 0.3838, 0.1846, 0.6252], ["In", 0.4456, 0.2966, 0.5061], ["In", 0.2316, 0.7711, 0.7512], ["O", 0.3642, 0.9378, 0.5738], ["O", 0.4286, 0.1554, 0.5482], ["O", 0.8703, 0.3576, 0.4462], ["O", 0.5399, 0.3085, 0.9492], ["O", 0.5317, 0.7366, 0.9506], ["Ga", 0.7597, 0.1902, 0.8342], ["Ga", 0.0992, 0.6873, 0.6651], ["O", 0.5447, 0.7028, 0.8499], ["In", 0.1412, 0.271, 0.5202], ["O", 0.7004, 0.4148, 0.7125], ["O", 0.0235, 0.5659, 0.8688], ["O", 0.6652, 0.0945, 0.5534], ["O", 0.9403, 0.6182, 0.5466], ["Ga", 0.6214, 0.6996, 0.5991], ["O", 0.5853, 0.5081, 0.8979], ["Ga", 0.7164, 0.4017, 0.9003], ["In", 0.552, 0.2154, 0.5962], ["Ga", 0.1668, 0.1498, 0.931], ["O", 0.8823, 0.3712, 0.9933], ["O", 0.6038, 0.9442, 0.8616], ["Ga", 0.2739, 0.1565, 0.8547], ["Ga", 0.9473, 0.4621, 0.5283], ["O", 0.4132, 0.08, 0.871], ["O", 0.2054, 0.1907, 0.4659], ["O", 0.1036, 0.2001, 0.7621], ["O", 0.6537, 0.2712, 0.866], ["In", 0.7795, 0.904, 0.8748], ["O", 0.6155, 0.1578, 0.7038], ["O", 0.3549, 0.8445, 0.8724], ["O", 0.0046, 0.8235, 0.6609], ["O", 0.6897, 0.1913, 0.4654], ["O", 0.3745, 0.3605, 0.4491], ["O", 0.5514, 0.8561, 0.4878], ["Ga", 0.3167, 0.2966, 0.662], ["O", 0.4269, 0.5883, 0.4887], ["In", 0.3501, 0.517, 0.7136], ["O", 0.1649, 0.6598, 0.452], ["O", 0.9121, 0.1296, 0.5643], ["O", 0.0716, 0.2746, 0.6378], ["In", 0.2431, 0.5466, 0.4917], ["Ga", 0.1016, 0.423, 0.6161], ["O", 0.2196, 0.0278, 0.9606], ["In", 0.8935, 0.24, 0.613], ["O", 0.0931, 0.9301, 0.4798], ["O", 0.0471, 0.0002, 0.7996], ["O", 0.1277, 0.6194, 0.9843], ["O", 0.4156, 0.9335, 0.6727], ["O", 0.0728, 0.8406, 0.5725], ["O", 0.8126, 0.3701, 0.5368], ["O", 0.5316, 0.965, 0.763], ["O", 0.7814, 0.5218, 0.8627], ["O", 0.4252, 0.3435, 0.8512], ["O", 0.8547, 0.3285, 0.9097], ["O", 0.3365, 0.8636, 0.4485], ["In", 0.2555, 0.0144, 0.4849], ["O", 0.3661, 0.7898, 0.7934], ["In", 0.4399, 0.9509, 0.8222], ["Ga", 0.5562, 0.6938, 0.4926], ["Ga", 0.5818, 0.1208, 0.7583], ["O", 0.1055, 0.748, 0.8011], ["O", 0.518, 0.2718, 0.7636], ["Ga", 0.3857, 0.7081, 0.8428], ["O", 0.8235, 0.6881, 0.4781], ["O", 0.1831, 0.2944, 0.8371], ["O", 0.7381, 0.528, 0.9588], ["O", 0.7979, 0.7224, 0.6077], ["O", 0.705, 0.216, 0.631], ["O", 0.642, 0.7459, 0.7481], ["Ga", 0.3001, 0.0864, 0.5864], ["In", 0.0206, 0.162, 0.8322], ["O", 0.6126, 0.631, 0.4445], ["O", 0.9659, 0.8457, 0.8758], ["O", 0.2245, 0.7661, 0.6383], ["O", 0.1297, 0.0962, 0.8788], ["In", 0.006, 0.9854, 0.5352], ["O", 0.0566, 0.5847, 0.6227], ["In", 0.3621, 0.5059, 0.5784], ["O", 0.8314, 0.8469, 0.812], ["O", 0.8021, 0.9878, 0.6317], ["Ga", 0.6336, 0.5735, 0.845], ["O", 0.0281, 0.1977, 0.9573], ["O", 0.2899, 0.2454, 0.9111], ["In", 0.4068, 0.8156, 0.6211], ["O", 0.8801, 0.2002, 0.6833], ["O", 0.7795, 0.0008, 0.9421], ["In", 0.6572, 0.4709, 0.5448], ["O", 0.2661, 0.4249, 0.6264], ["O", 0.58, 0.7609, 0.6533], ["In", 0.2139, 0.3503, 0.777], ["Ga", 0.839, 0.3629, 0.6893], ["Ga", 0.5713, 0.3156, 0.7099], ["O", 0.1946, 0.0259, 0.6312], ["O", 0.2803, 0.4767, 0.9476], ["In", 0.7234, 0.9083, 0.7687], ["Ga", 0.2824, 0.0201, 0.6809], ["Ga", 0.6438, 0.6353, 0.9294], ["O", 0.3018, 0.0797, 0.8025], ["O", 0.6664, 0.5323, 0.6066], ["O", 0.2154, 0.3921, 0.7104], ["O", 0.4511, 0.3849, 0.6815], ["O", 0.7513, 0.7354, 0.905], ["O", 0.9707, 0.4018, 0.7193], ["In", 0.9316, 0.6865, 0.9064], ["O", 0.6608, 0.6604, 0.5369], ["O", 0.5813, 0.4138, 0.4868], ["Ga", 0.0798, 0.6747, 0.572], ["O", 0.4396, 0.0504, 0.4782], ["O", 0.5073, 0.379, 0.5667], ["O", 0.0932, 0.4928, 0.7917], ["Ga", 0.8062, 0.5698, 0.6333], ["O", 0.8897, 0.284, 0.8159], ["Ga", 0.1336, 0.6124, 0.8309], ["Ga", 0.1762, 0.0506, 0.7685], ["Ga", 0.1147, 0.8876, 0.6241], ["In", 0.8012, 0.183, 0.5141], ["In", 0.5146, 0.9799, 0.5358], ["In", 0.5124, 0.8159, 0.7105], ["In", 0.0757, 0.2497, 0.7007], ["Ga", 0.7468, 0.0929, 0.6736], ["O", 0.8405, 0.8908, 0.542], ["O", 0.6157, 0.496, 0.7954], ["O", 0.1802, 0.0974, 0.5443], ["O", 0.5446, 0.0197, 0.9499], ["O", 0.2802, 0.5835, 0.8531], ["O", 0.6063, 0.8685, 0.5792], ["Ga", 0.4889, 0.3923, 0.8022], ["O", 0.207, 0.9446, 0.727], ["In", 0.2894, 0.4206, 0.8876]]}, "structure_after_r2scan": {"lattice_angstrom": [[11.229, 0.0, 0.0], [0.0, 11.229, 0.0], [0.0, 0.0, 32.773]], "sites_fractional": [["Ge", 0.975, 0.0141, 0.4427], ["Ge", 0.266, 0.2559, 0.4203], ["Ge", 0.9747, 0.4589, 0.43], ["Ge", 0.2354, 0.7553, 0.4203], ["Ge", 0.4697, 0.9414, 0.4408], ["Ge", 0.7439, 0.2669, 0.4226], ["Ge", 0.4935, 0.4872, 0.4468], ["Ge", 0.7804, 0.7794, 0.4336], ["Ge", 0.3848, 0.1047, 0.3859], ["Ge", 0.3744, 0.6167, 0.3858], ["Ge", 0.8712, 0.1262, 0.3843], ["Ge", 0.8763, 0.6248, 0.3908], ["Si", 0.1228, 0.3731, 0.3839], ["Si", 0.1121, 0.8889, 0.3825], ["Si", 0.6065, 0.3865, 0.3846], ["Si", 0.6238, 0.8671, 0.3906], ["Si", 0.2469, 0.0001, 0.3425], ["Si", 0.2468, 0.4993, 0.3432], ["Si", 0.7432, 0.9952, 0.3454], ["Si", 0.7458, 0.5019, 0.3457], ["Ge", 0.0001, 0.2482, 0.3421], ["Ge", 0.9989, 0.7489, 0.3438], ["Ge", 0.4976, 0.2476, 0.3434], ["Ge", 0.5008, 0.7474, 0.3447], ["Ge", 0.1264, 0.1236, 0.2998], ["Ge", 0.3736, 0.3764, 0.2998], ["Ge", 0.1264, 0.6236, 0.2998], ["Ge", 0.3736, 0.8764, 0.2998], ["Ge", 0.6264, 0.1236, 0.2998], ["Ge", 0.8736, 0.3764, 0.2998], ["Ge", 0.6264, 0.6236, 0.2998], ["Ge", 0.8736, 0.8764, 0.2998], ["Ge", 0.0014, 0.9986, 0.256], ["Ge", 0.2486, 0.2514, 0.256], ["Ge", 0.0014, 0.4986, 0.256], ["Ge", 0.2486, 0.7514, 0.256], ["Ge", 0.5014, 0.9986, 0.256], ["Ge", 0.7486, 0.2514, 0.256], ["Ge", 0.5014, 0.4986, 0.256], ["Ge", 0.7486, 0.7514, 0.256], ["Ge", 0.3736, 0.1236, 0.2132], ["Ge", 0.3736, 0.6236, 0.2132], ["Ge", 0.8736, 0.1236, 0.2132], ["Ge", 0.8736, 0.6236, 0.2132], ["Si", 0.1264, 0.3764, 0.2132], ["Si", 0.1264, 0.8764, 0.2132], ["Si", 0.6264, 0.3764, 0.2132], ["Si", 0.6264, 0.8764, 0.2132], ["Si", 0.2486, 0.9986, 0.1713], ["Si", 0.2486, 0.4986, 0.1713], ["Si", 0.7486, 0.9986, 0.1713], ["Si", 0.7486, 0.4986, 0.1713], ["Ge", 0.0014, 0.2514, 0.1713], ["Ge", 0.0014, 0.7514, 0.1713], ["Ge", 0.5014, 0.2514, 0.1713], ["Ge", 0.5014, 0.7514, 0.1713], ["Ge", 0.1264, 0.1236, 0.1285], ["Ge", 0.3736, 0.3764, 0.1285], ["Ge", 0.1264, 0.6236, 0.1285], ["Ge", 0.3736, 0.8764, 0.1285], ["Ge", 0.6264, 0.1236, 0.1285], ["Ge", 0.8736, 0.3764, 0.1285], ["Ge", 0.6264, 0.6236, 0.1285], ["Ge", 0.8736, 0.8764, 0.1285], ["Ge", 0.0024, 0.0002, 0.0844], ["Ge", 0.2541, 0.2491, 0.0828], ["Ge", 0.0044, 0.4947, 0.0854], ["Ge", 0.2508, 0.7485, 0.0855], ["Ge", 0.5037, 0.0014, 0.0831], ["Ge", 0.7562, 0.2416, 0.085], ["Ge", 0.5019, 0.4978, 0.0848], ["Ge", 0.7482, 0.7551, 0.0821], ["Ge", 0.3796, 0.1234, 0.0374], ["Ge", 0.3648, 0.6111, 0.0419], ["Ge", 0.8562, 0.0951, 0.0389], ["Ge", 0.8744, 0.6187, 0.0437], ["Si", 0.132, 0.3757, 0.0404], ["Si", 0.1311, 0.8762, 0.0434], ["Si", 0.6368, 0.3777, 0.0456], ["Si", 0.6268, 0.8859, 0.0358], ["Si", 0.271, 0.9715, 0.0002], ["Si", 0.225, 0.5189, 0.9963], ["Si", 0.6497, 0.0043, 0.9738], ["Si", 0.7771, 0.4713, 0.0032], ["Ge", 0.979, 0.2558, 0.0088], ["Ge", 0.0216, 0.7274, 0.0051], ["Ge", 0.5373, 0.2459, 0.9998], ["Ge", 0.4718, 0.7644, 0.0056], ["O", 0.7231, 0.9479, 0.7109], ["O", 0.9438, 0.1251, 0.4878], ["O", 0.3581, 0.8621, 0.9858], ["O", 0.8561, 0.9125, 0.4478], ["O", 0.0162, 0.3708, 0.5611], ["In", 0.8731, 0.4518, 0.8294], ["O", 0.793, 0.6248, 0.687], ["O", 0.9487, 0.7705, 0.9608], ["Ga", 0.7861, 0.7302, 0.5419], ["O", 0.2167, 0.1588, 0.6953], ["O", 0.8332, 0.4117, 0.6375], ["O", 0.1914, 0.607, 0.5528], ["O", 0.3127, 0.461, 0.7705], ["In", 0.6771, 0.5789, 0.7429], ["Ga", 0.9647, 0.5374, 0.7459], ["In", 0.479, 0.8529, 0.9067], ["O", 0.2563, 0.3838, 0.5261], ["Ga", 0.7184, 0.974, 0.581], ["O", 0.8308, 0.5612, 0.7772], ["In", 0.7639, 0.8135, 0.6661], ["O", 0.418, 0.6575, 0.5963], ["O", 0.0338, 0.4484, 0.4833], ["In", 0.478, 0.1569, 0.9078], ["O", 0.8336, 0.0776, 0.8674], ["In", 0.8492, 0.1425, 0.9299], ["O", 0.6761, 0.0955, 0.7919], ["Ga", 0.9686, 0.8457, 0.8214], ["O", 0.3287, 0.6901, 0.7105], ["O", 0.0732, 0.6342, 0.7186], ["O", 0.6593, 0.1435, 0.988], ["O", 0.3437, 0.1728, 0.6257], ["In", 0.4129, 0.2884, 0.5076], ["In", 0.1954, 0.7584, 0.7513], ["O", 0.3247, 0.9305, 0.568], ["O", 0.3927, 0.1473, 0.5492], ["O", 0.853, 0.3649, 0.4454], ["O", 0.5242, 0.2944, 0.947], ["O", 0.5169, 0.7243, 0.9529], ["Ga", 0.7271, 0.1761, 0.8376], ["Ga", 0.0444, 0.6738, 0.6654], ["O", 0.5032, 0.6882, 0.858], ["In", 0.1048, 0.2663, 0.5154], ["O", 0.6583, 0.411, 0.7125], ["O", 0.9809, 0.5583, 0.8687], ["O", 0.6314, 0.0955, 0.5526], ["O", 0.917, 0.6196, 0.5404], ["Ga", 0.5838, 0.7011, 0.6014], ["O", 0.5352, 0.4923, 0.9023], ["Ga", 0.6594, 0.3663, 0.9048], ["In", 0.5118, 0.2085, 0.5977], ["Ga", 0.1561, 0.1498, 0.9301], ["O", 0.8825, 0.3775, 0.9938], ["O", 0.5826, 0.9324, 0.8612], ["Ga", 0.2574, 0.183, 0.8521], ["Ga", 0.9186, 0.4599, 0.5266], ["O", 0.3844, 0.0822, 0.8636], ["O", 0.1972, 0.1875, 0.4653], ["O", 0.0583, 0.1875, 0.7586], ["O", 0.61, 0.2396, 0.8697], ["In", 0.7578, 0.8934, 0.8754], ["O", 0.5777, 0.1495, 0.7055], ["O", 0.3262, 0.8425, 0.8732], ["O", 0.9564, 0.8151, 0.6617], ["O", 0.6807, 0.1831, 0.4621], ["O", 0.3598, 0.3608, 0.4484], ["O", 0.5273, 0.8523, 0.4861], ["Ga", 0.2754, 0.2847, 0.6626], ["O", 0.4127, 0.5837, 0.4851], ["In", 0.3074, 0.5107, 0.7087], ["O", 0.1526, 0.6647, 0.4537], ["O", 0.8678, 0.1161, 0.5669], ["O", 0.0282, 0.2638, 0.6359], ["In", 0.2282, 0.5473, 0.4928], ["Ga", 0.0634, 0.4111, 0.6143], ["O", 0.2195, 0.0322, 0.9602], ["In", 0.8483, 0.2336, 0.6142], ["O", 0.0754, 0.9385, 0.4801], ["O", 0.0228, 0.9882, 0.8015], ["O", 0.1243, 0.617, 0.9853], ["O", 0.3766, 0.9175, 0.6683], ["O", 0.0401, 0.8343, 0.5718], ["O", 0.7831, 0.3701, 0.5371], ["O", 0.4925, 0.9614, 0.7636], ["O", 0.7251, 0.4831, 0.8642], ["O", 0.3804, 0.3368, 0.8459], ["O", 0.8027, 0.3092, 0.918], ["O", 0.3194, 0.8726, 0.4478], ["In", 0.2415, 0.0133, 0.4889], ["O", 0.3302, 0.7808, 0.794], ["In", 0.3892, 0.9484, 0.8202], ["Ga", 0.5748, 0.6954, 0.4872], ["Ga", 0.5422, 0.118, 0.7606], ["O", 0.077, 0.7298, 0.8033], ["O", 0.4781, 0.2696, 0.7621], ["Ga", 0.3448, 0.7033, 0.8438], ["O", 0.7503, 0.7271, 0.4836], ["O", 0.1376, 0.2823, 0.8317], ["O", 0.7151, 0.5193, 0.9615], ["O", 0.7725, 0.7119, 0.6038], ["O", 0.6634, 0.2077, 0.6324], ["O", 0.6051, 0.7439, 0.7489], ["Ga", 0.263, 0.0798, 0.5858], ["In", 0.9948, 0.1509, 0.8343], ["O", 0.5995, 0.6066, 0.4411], ["O", 0.9407, 0.8364, 0.8762], ["O", 0.1701, 0.7539, 0.638], ["O", 0.1174, 0.0993, 0.879], ["In", 0.9792, 0.9842, 0.5354], ["O", 0.0155, 0.5735, 0.6203], ["In", 0.3291, 0.4974, 0.5809], ["O", 0.8049, 0.8421, 0.8116], ["O", 0.7652, 0.9838, 0.6342], ["Ga", 0.5899, 0.5576, 0.8474], ["O", 0.0149, 0.1946, 0.9566], ["O", 0.2825, 0.2463, 0.9117], ["In", 0.3386, 0.8091, 0.6168], ["O", 0.8387, 0.1969, 0.6845], ["O", 0.7602, 0.9812, 0.942], ["In", 0.6235, 0.4649, 0.5482], ["O", 0.2264, 0.4118, 0.6253], ["O", 0.5814, 0.7577, 0.6571], ["In", 0.1682, 0.3411, 0.7734], ["Ga", 0.7996, 0.3606, 0.6907], ["Ga", 0.5322, 0.3075, 0.7084], ["O", 0.16, 0.0082, 0.6298], ["O", 0.2939, 0.4768, 0.9564], ["In", 0.6839, 0.9047, 0.7718], ["Ga", 0.2446, 0.0061, 0.6804], ["Ga", 0.6229, 0.6175, 0.931], ["O", 0.2694, 0.085, 0.7977], ["O", 0.6257, 0.5316, 0.6096], ["O", 0.1764, 0.3782, 0.7063], ["O", 0.4119, 0.3734, 0.6793], ["O", 0.7277, 0.7143, 0.9033], ["O", 0.9335, 0.3973, 0.7192], ["In", 0.9128, 0.6817, 0.9096], ["O", 0.6271, 0.6522, 0.5402], ["O", 0.5577, 0.3977, 0.4897], ["Ga", 0.052, 0.6682, 0.5714], ["O", 0.4254, 0.0538, 0.4792], ["O", 0.4716, 0.3734, 0.5686], ["O", 0.0511, 0.4831, 0.7922], ["Ga", 0.7694, 0.5641, 0.6339], ["O", 0.855, 0.2718, 0.8205], ["Ga", 0.1046, 0.5893, 0.8334], ["Ga", 0.1411, 0.0453, 0.7668], ["Ga", 0.0626, 0.8801, 0.6251], ["In", 0.7731, 0.1844, 0.515], ["In", 0.4898, 0.9706, 0.5361], ["In", 0.4784, 0.8092, 0.7086], ["In", 0.0316, 0.2388, 0.6989], ["Ga", 0.7096, 0.0855, 0.6767], ["O", 0.8143, 0.8928, 0.5441], ["O", 0.5632, 0.5003, 0.7955], ["O", 0.1466, 0.0973, 0.5442], ["O", 0.5264, 0.002, 0.9455], ["O", 0.2518, 0.5739, 0.8577], ["O", 0.5826, 0.8682, 0.5801], ["Ga", 0.4389, 0.3922, 0.7981], ["O", 0.1711, 0.9323, 0.7265], ["In", 0.3405, 0.4285, 0.8995]]}, "definitions": "The barrier for holes is the channel's valence edge less the insulator's, and that for electrons is the insulator's conduction edge less the channel's. By our own rule, the glass's valence edge passes over one filled level for every 20 anions, which in oxides usually puts it 0.2 to 0.7 eV under the highest, and with nitrogen can put it further. Its conduction edge passes over up to as many empty levels that are spread over fewer than ten atoms.", "notes_on_the_results": {"why_null": "Most of this design's stacks have no gap, so charge can cross their interfaces and pin the line-up. The mean barriers are left null, as are those of each stack with no gap."}, "run_times": ["r²SCAN and HSE06 on the channel's crystal in our DFT code (8 atoms): 227 s on 16 vCPUs (AMD EPYC).", "melt, quench and vibrations of the glass with PET-MAD, 6 runs (120 atoms): 2,327 to 3,367 s each on 4 vCPUs (AMD EPYC).", "r²SCAN relaxation of the glass in our DFT code, 6 runs (120 atoms): 232 to 1,152 s each on 16 vCPUs (Intel Xeon).", "levels of the glass in our DFT code, once with HSE06 and twice with dielectric-dependent PBE0, 6 runs (120 atoms): 432 to 742 s each on 16 vCPUs (AMD EPYC, Intel Xeon).", "melt and quench of the insulator on the channel with PET-MAD, 10 runs (249 atoms): 565 to 1,381 s each on 16 vCPUs (AMD EPYC, Intel Xeon).", "r²SCAN relaxation of the stack in our DFT code, 10 runs (249 atoms): 275 to 1,226 s each on 16 vCPUs (AMD EPYC, Intel Xeon)."]}